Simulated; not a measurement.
{"material": "ZrIr₂ on N-terminated diamond(001)", "family": "contacts to diamond", "design": {"semiconductor": "diamond", "face": "(001)", "contact": "ZrIr2", "termination": "N"}, "name": "ZrIr₂ on N-terminated diamond(001)", "semiconductor": "diamond", "semiconductor_face": "(001)", "contact": "ZrIr2", "contact_structure": "relaxed from COD 1522490", "contact_space_group": "Fd-3m", "spin": "none, so any magnetic order is left out", "terminating_element": "N", "segregated_element": null, "method": "Periodic cells of alternating semiconductor and contact, each with two interfaces and its own orientation of the contact, which takes the strain. The learned potential PET-MAD chose each cell's endings and arrangement. Our DFT code then relaxed all but the semiconductor's middle in r²SCAN (PAW, 480 eV). A barrier joins r²SCAN's Fermi level to the bulk's HSE06 band edges through the electrostatic potential in that middle, with spin–orbit coupling in the valence edge. It and the interface energy are means of the cell's two interfaces. The interface energy is against the bulk semiconductor and the strained contact, whose strain energy is the learned potential's, at the chemical potentials given, which are in the middle of any range that is left free, and against the pure element for any added atoms. That with no reservoir has each cell at the potentials that favour it least, of those that the two crystals allow. A relaxation has settled once its forces are under 0.12 eV/Å and the next step promises under 0.03 eV, or once they are under 0.35 eV/Å and two steps have gained under 0.03 eV.", "check_against_measurements": {"summary": "This method failed its comparison with measurements on such contacts. Against published hole barriers of 38 contacts on bare or terminated diamond, it was 0.62 eV off (root mean square), and 0.31 eV too high on average. The difference between two contacts or terminations was 0.66 eV off, which ties with the 0.67 eV of predicting none. Compounds and interface energies are unchecked. That comparison came before terminated faces were made to keep their order, and a rerun of most of those cases was no better. The calculated gap is 5.30 eV, against a measured 5.47 (as quoted by Baumann and Nemanich, Journal of Applied Physics 83, 2072, 1998). So these values are this method's, and aren't known to be a real contact's.", "properties": {}}, "notes": ["every interface is clean and at 0 K; the search lets the outer 3 to 4 Å of each crystal mix, which for a reactive metal can take up most or all of the contact, as that may be only 11 Å thick", "the search is short and can miss the lowest arrangement, and the barriers have no image lowering or band bending", "the k-mesh is shifted to leave out the zone's centre, so states at a band's very edge aren't sampled; a negative barrier means that the Fermi level lies in the band, and its size is rough", "VASP supplied the band edges' small steps from the k-mesh to the true extrema, and the spin–orbit shift", "each face has one terminating atom for each of its outer atoms, and the search favoured arrangements that keep that layer on it under the contact"], "electron_barrier_eV": 3.28, "hole_barrier_eV": 2.02, "hse06_band_gap_eV": 5.3, "interface_energy_J_per_m2": 3.26, "interface_energy_with_no_reservoir_J_per_m2": 3.55, "values_are": "means over the cells", "cells_without_a_result": 0, "barrier_standard_error_eV": 0.12, "barrier_standard_error_is": "from the 0.17 eV by which such a contact's cells usually scatter", "chemical_potentials_against_the_elements_eV": {"C": 0.0, "Zr": -1.12, "Ir": -0.56}, "cells": [{"contact_face": "(100)", "contact_strains_percent": [-3.6, -3.6], "area_angstrom2": 25.4, "formula": "C76Ir12N8Zr7", "electron_barrier_eV": 3.26, "hole_barrier_eV": 2.04, "interface_energy_J_per_m2": 3.3, "k_mesh": [6, 6, 1], "largest_force_eV_per_angstrom": 0.269, "relaxation_settled": true, "thickest_mixed_layer_angstrom": 0.0, "contact_atoms": 19, "contact_atoms_over_3.6_angstrom_from_the_semiconductors": 13, "structure_from_the_learned_potential": {"lattice_angstrom": [[5.035, 0.0, 0.0], [0.0, 5.035, 0.0], [0.015, 2.516, 31.066]], "species": ["Ir", "Ir", "Zr", "Ir", "Ir", "Zr", "N", "N", "N", "N", "C", "C", "C", "C", "C", "C", "C", "C", "C", "C", "C", "C", "C", "C", "C", "C", "C", "C", "C", "C", "C", "C", "C", "C", "C", "C", "C", "C", "C", "C", "C", "C", "C", "C", "C", "C", "C", "C", "C", "C", "C", "C", "C", "C", "C", "C", "C", "C", "C", "C", "C", "C", "C", "C", "C", "C", "C", "C", "C", "C", "C", "C", "C", "C", "C", "C", "C", "C", "C", "C", "C", "C", "C", "C", "C", "C", "N", "N", "N", "N", "Zr", "Ir", "Ir", "Zr", "Ir", "Ir", "Zr", "Ir", "Ir", "Zr", "Ir", "Ir", "Zr"], "cartesian_positions_angstrom": [[2.698, 2.537, -11.702], [2.335, 0.052, -11.775], [0.025, 3.872, -10.985], [3.779, 1.113, -9.695], [1.269, 1.385, -9.681], [2.522, 3.782, -9.265], [3.784, 2.495, -7.992], [1.252, 0.036, -7.993], [3.777, 5.029, -7.952], [1.257, 2.539, -7.955], [-0.0, 5.034, -7.156], [0.0, 2.524, -7.157], [2.518, 2.484, -7.105], [2.513, 0.043, -7.099], [5.035, 3.782, -6.245], [5.04, 1.259, -6.244], [2.521, 3.779, -6.22], [2.517, 1.265, -6.211], [1.253, 3.775, -5.342], [3.784, 3.783, -5.343], [1.255, 1.26, -5.34], [3.784, 1.264, -5.344], [3.782, 2.522, -4.451], [1.256, 0.003, -4.45], [3.779, 0.006, -4.451], [1.253, 2.516, -4.449], [2.518, 2.518, -3.561], [2.518, 0.0, -3.561], [0.0, 2.518, -3.561], [0.0, 0.0, -3.561], [2.518, 3.777, -2.67], [2.518, 1.259, -2.67], [0.0, 3.777, -2.67], [0.0, 1.259, -2.67], [3.777, 1.259, -1.78], [3.777, 3.777, -1.78], [1.259, 1.259, -1.78], [1.259, 3.777, -1.78], [3.777, 2.518, -0.89], [3.777, 5.036, -0.89], [1.259, 2.518, -0.89], [1.259, 5.036, -0.89], [0.0, 0.0, 0.0], [0.0, 2.518, 0.0], [2.518, 0.0, 0.0], [2.518, 2.518, 0.0], [0.0, 1.259, 0.89], [0.0, 3.777, 0.89], [2.518, 1.259, 0.89], [2.518, 3.777, 0.89], [1.259, 3.777, 1.78], [1.259, 1.259, 1.78], [3.777, 3.777, 1.78], [3.777, 1.259, 1.78], [1.259, 0.0, 2.67], [1.259, 2.518, 2.67], [3.777, 0.0, 2.67], [3.777, 2.518, 2.67], [2.518, 2.518, 3.561], [2.518, 0.0, 3.561], [5.036, 2.518, 3.561], [5.036, 0.0, 3.561], [5.032, 1.258, 4.448], [2.508, 1.259, 4.446], [5.031, 3.778, 4.448], [2.518, 3.776, 4.451], [1.253, 1.262, 5.335], [1.256, 3.777, 5.333], [3.77, 1.259, 5.33], [3.777, 3.78, 5.34], [1.251, 0.004, 6.222], [3.774, 0.008, 6.222], [1.256, 2.518, 6.225], [3.769, 2.514, 6.223], [5.027, 0.009, 7.12], [2.514, 0.01, 7.106], [-0.004, 2.517, 7.116], [2.514, 2.512, 7.116], [2.507, 3.781, 7.972], [-0.009, 3.778, 7.991], [-0.002, 1.266, 8.018], [2.516, 1.26, 8.01], [1.287, 3.774, 8.868], [3.73, 3.772, 8.868], [1.255, 1.256, 8.924], [3.778, 1.26, 8.922], [1.237, 2.515, 9.724], [3.776, 0.002, 9.725], [1.284, -0.0, 9.761], [3.737, 2.507, 9.763], [5.02, 3.771, 11.037], [2.625, 5.022, 11.448], [2.377, 2.513, 11.462], [0.113, 1.234, 12.756], [3.759, 3.604, 13.506], [1.278, 3.943, 13.515], [2.633, 1.141, 14.468], [0.183, 2.241, 15.254], [4.897, 4.756, 15.666], [2.546, 3.662, 16.41], [1.54, 1.063, 17.196], [4.053, 1.451, 17.554], [0.036, 3.845, 18.397]]}, "structure_relaxed_in_r2scan": {"lattice_angstrom": [[5.035, 0.0, 0.0], [0.0, 5.035, 0.0], [0.017, 2.327, 31.29]], "species": ["Ir", "Ir", "Zr", "Ir", "Ir", "Zr", "N", "N", "N", "N", "C", "C", "C", "C", "C", "C", "C", "C", "C", "C", "C", "C", "C", "C", "C", "C", "C", "C", "C", "C", "C", "C", "C", "C", "C", "C", "C", "C", "C", "C", "C", "C", "C", "C", "C", "C", "C", "C", "C", "C", "C", "C", "C", "C", "C", "C", "C", "C", "C", "C", "C", "C", "C", "C", "C", "C", "C", "C", "C", "C", "C", "C", "C", "C", "C", "C", "C", "C", "C", "C", "C", "C", "C", "C", "C", "C", "N", "N", "N", "N", "Zr", "Ir", "Ir", "Zr", "Ir", "Ir", "Zr", "Ir", "Ir", "Zr", "Ir", "Ir", "Zr"], "cartesian_positions_angstrom": [[2.837, 2.576, -11.856], [2.372, 0.09, -11.807], [0.039, 3.935, -11.176], [3.744, 1.156, -9.688], [1.21, 1.578, -9.951], [2.53, 3.828, -9.266], [3.772, 2.51, -7.987], [1.273, 0.016, -7.958], [3.778, 5.039, -7.953], [1.258, 2.533, -7.975], [0.02, 5.037, -7.151], [0.002, 2.537, -7.162], [2.515, 2.485, -7.113], [2.508, 0.03, -7.087], [5.036, 3.784, -6.244], [5.039, 1.27, -6.251], [2.518, 3.772, -6.219], [2.517, 1.263, -6.207], [1.257, 3.778, -5.341], [3.78, 3.777, -5.344], [1.255, 1.262, -5.341], [3.783, 1.263, -5.342], [3.78, 2.521, -4.45], [1.254, 0.004, -4.45], [3.781, 0.002, -4.451], [1.255, 2.518, -4.451], [2.518, 2.518, -3.561], [2.518, 0.0, -3.561], [0.0, 2.518, -3.561], [0.0, 0.0, -3.561], [2.518, 3.777, -2.67], [2.518, 1.259, -2.67], [0.0, 3.777, -2.67], [0.0, 1.259, -2.67], [3.777, 1.259, -1.78], [3.777, 3.777, -1.78], [1.259, 1.259, -1.78], [1.259, 3.777, -1.78], [3.777, 2.518, -0.89], [3.777, 5.036, -0.89], [1.259, 2.518, -0.89], [1.259, 5.036, -0.89], [0.0, 0.0, 0.0], [0.0, 2.518, 0.0], [2.518, 0.0, 0.0], [2.518, 2.518, 0.0], [0.0, 1.259, 0.89], [0.0, 3.777, 0.89], [2.518, 1.259, 0.89], [2.518, 3.777, 0.89], [1.259, 3.777, 1.78], [1.259, 1.259, 1.78], [3.777, 3.777, 1.78], [3.777, 1.259, 1.78], [1.259, 0.0, 2.67], [1.259, 2.518, 2.67], [3.777, 0.0, 2.67], [3.777, 2.518, 2.67], [2.518, 2.518, 3.561], [2.518, 0.0, 3.561], [5.036, 2.518, 3.561], [5.036, 0.0, 3.561], [5.029, 1.259, 4.448], [2.518, 1.259, 4.449], [5.032, 3.776, 4.45], [2.517, 3.776, 4.452], [1.254, 1.256, 5.334], [1.256, 3.775, 5.339], [3.775, 1.254, 5.343], [3.776, 3.774, 5.344], [1.256, 0.003, 6.226], [3.778, -0.0, 6.232], [1.261, 2.511, 6.224], [3.771, 2.51, 6.232], [5.034, 0.002, 7.124], [2.518, 0.004, 7.116], [0.0, 2.512, 7.115], [2.515, 2.507, 7.124], [2.522, 3.776, 7.983], [-0.002, 3.77, 7.997], [-0.0, 1.262, 8.023], [2.525, 1.251, 8.029], [1.292, 3.789, 8.867], [3.744, 3.782, 8.887], [1.257, 1.242, 8.926], [3.789, 1.26, 8.94], [1.257, 2.518, 9.731], [3.788, 0.003, 9.753], [1.279, -0.009, 9.74], [3.767, 2.525, 9.763], [5.079, 3.766, 11.041], [2.821, 5.084, 11.716], [2.398, 2.551, 11.472], [0.143, 1.22, 12.954], [3.843, 3.464, 13.61], [1.355, 3.926, 13.597], [2.659, 1.17, 14.636], [0.331, 2.403, 15.528], [4.919, 4.917, 15.592], [2.625, 3.706, 16.534], [1.417, 0.993, 17.466], [3.932, 1.44, 17.546], [0.106, 3.746, 18.424]]}}, {"contact_face": "(110)", "contact_strains_percent": [2.3, -3.6], "area_angstrom2": 38.0, "formula": "C126Ir18N12Zr10", "electron_barrier_eV": 3.3, "hole_barrier_eV": 1.99, "interface_energy_J_per_m2": 3.22, "k_mesh": [6, 4, 1], "largest_force_eV_per_angstrom": 0.273, "relaxation_settled": true, "thickest_mixed_layer_angstrom": 0.0, "contact_atoms": 28, "contact_atoms_over_3.6_angstrom_from_the_semiconductors": 20, "structure_from_the_learned_potential": {"lattice_angstrom": [[5.035, 0.0, 0.0], [0.0, 7.553, 0.0], [-1.244, 0.005, 33.519]], "species": ["Ir", "Zr", "Zr", "Ir", "Ir", "Ir", "Ir", "Ir", "Zr", "Zr", "N", "N", "N", "N", "N", "N", "C", "C", "C", "C", "C", "C", "C", "C", "C", "C", "C", "C", "C", "C", "C", "C", "C", "C", "C", "C", "C", "C", "C", "C", "C", "C", "C", "C", "C", "C", "C", "C", "C", "C", "C", "C", "C", "C", "C", "C", "C", "C", "C", "C", "C", "C", "C", "C", "C", "C", "C", "C", "C", "C", "C", "C", "C", "C", "C", "C", "C", "C", "C", "C", "C", "C", "C", "C", "C", "C", "C", "C", "C", "C", "C", "C", "C", "C", "C", "C", "C", "C", "C", "C", "C", "C", "C", "C", "C", "C", "C", "C", "C", "C", "C", "C", "C", "C", "C", "C", "C", "C", "C", "C", "C", "C", "C", "C", "C", "C", "C", "C", "C", "C", "C", "C", "C", "C", "C", "C", "C", "C", "C", "C", "C", "C", "N", "N", "N", "N", "N", "N", "Zr", "Zr", "Ir", "Ir", "Ir", "Ir", "Ir", "Zr", "Zr", "Ir", "Ir", "Ir", "Ir", "Zr", "Zr", "Ir", "Ir", "Ir"], "cartesian_positions_angstrom": [[1.233, 5.023, -13.559], [2.484, 0.243, -13.444], [5.036, 2.247, -13.442], [3.75, 5.017, -12.935], [0.158, 7.046, -12.157], [2.296, 3.005, -12.13], [3.795, 1.28, -10.914], [1.279, 1.197, -10.685], [2.514, 6.191, -10.65], [5.004, 3.85, -10.663], [3.76, 6.269, -8.856], [3.785, 1.256, -8.853], [3.792, 3.799, -8.848], [1.274, 6.252, -8.831], [1.236, 3.808, -8.839], [1.269, 1.25, -8.802], [3.783, 7.536, -8.043], [3.774, 2.525, -8.046], [1.254, 7.507, -8.014], [1.251, 2.554, -8.022], [3.78, 5.033, -8.007], [1.265, 5.031, -7.995], [5.031, 7.552, -7.116], [2.52, 7.548, -7.118], [5.031, 2.524, -7.118], [2.514, 2.531, -7.127], [5.035, 5.035, -7.091], [2.529, 5.036, -7.093], [-0.005, 1.263, -6.232], [2.518, 1.262, -6.241], [5.036, 6.294, -6.227], [2.523, 3.782, -6.227], [5.036, 3.774, -6.221], [2.523, 6.293, -6.222], [3.771, 1.261, -5.338], [1.258, 6.302, -5.336], [1.259, 1.259, -5.346], [1.266, 3.777, -5.336], [3.775, 3.778, -5.34], [3.783, 6.295, -5.335], [1.26, 2.517, -4.454], [1.259, 5.04, -4.449], [1.258, 7.557, -4.45], [3.774, 2.525, -4.45], [3.778, 5.034, -4.447], [3.778, -0.0, -4.45], [2.518, 0.0, -3.561], [2.518, 2.518, -3.561], [2.518, 5.036, -3.561], [0.0, 0.0, -3.561], [0.0, 2.518, -3.561], [0.0, 5.036, -3.561], [2.518, 1.259, -2.67], [2.518, 3.777, -2.67], [2.518, 6.294, -2.67], [0.0, 1.259, -2.67], [0.0, 3.777, -2.67], [5.036, 6.294, -2.67], [3.777, 6.294, -1.78], [3.777, 1.259, -1.78], [3.777, 3.777, -1.78], [1.259, 6.294, -1.78], [1.259, 1.259, -1.78], [1.259, 3.777, -1.78], [3.777, 7.553, -0.89], [3.777, 2.518, -0.89], [3.777, 5.036, -0.89], [1.259, 7.553, -0.89], [1.259, 2.518, -0.89], [1.259, 5.036, -0.89], [0.0, 5.036, 0.0], [0.0, 0.0, 0.0], [0.0, 2.518, 0.0], [2.518, 5.036, 0.0], [2.518, 0.0, 0.0], [2.518, 2.518, 0.0], [0.0, 6.294, 0.89], [0.0, 1.259, 0.89], [0.0, 3.777, 0.89], [2.518, 6.294, 0.89], [2.518, 1.259, 0.89], [2.518, 3.777, 0.89], [1.259, 3.777, 1.78], [1.259, 6.294, 1.78], [1.259, 1.259, 1.78], [3.777, 3.777, 1.78], [3.777, 6.294, 1.78], [3.777, 1.259, 1.78], [1.259, 5.036, 2.67], [1.259, 7.553, 2.67], [1.259, 2.518, 2.67], [3.777, 5.036, 2.67], [3.777, 7.553, 2.67], [3.777, 2.518, 2.67], [2.518, 2.518, 3.561], [2.518, 5.036, 3.561], [2.518, 0.0, 3.561], [5.036, 2.518, 3.561], [5.036, 5.036, 3.561], [5.036, 0.0, 3.561], [2.512, 1.26, 4.448], [5.033, 1.255, 4.448], [-0.009, 6.296, 4.448], [0.005, 3.779, 4.451], [2.518, 6.292, 4.445], [2.516, 3.775, 4.448], [1.255, 1.258, 5.339], [1.257, 6.293, 5.33], [3.773, 1.261, 5.333], [3.771, 6.291, 5.341], [3.777, 3.777, 5.334], [1.262, 3.784, 5.339], [3.777, 5.033, 6.232], [1.252, 2.521, 6.228], [3.777, 2.517, 6.226], [1.252, 5.041, 6.231], [3.77, 0.002, 6.224], [1.251, 7.549, 6.221], [5.033, 5.034, 7.122], [5.029, 2.517, 7.119], [2.517, 2.524, 7.109], [2.514, 5.032, 7.113], [2.507, 7.555, 7.11], [5.031, 7.558, 7.109], [5.027, 1.259, 8.006], [5.032, 6.298, 8.007], [2.518, 3.776, 8.006], [2.51, 6.292, 8.002], [2.509, 1.265, 7.997], [5.03, 3.775, 8.009], [3.768, 6.298, 8.892], [3.774, 3.777, 8.888], [1.255, 6.295, 8.885], [1.252, 1.279, 8.886], [3.767, 1.24, 8.885], [1.256, 3.774, 8.893], [3.772, 2.487, 9.756], [1.254, 0.03, 9.753], [3.776, 5.065, 9.797], [1.257, 5.009, 9.795], [3.773, 7.53, 9.809], [1.258, 2.541, 9.809], [2.482, 7.53, 10.607], [2.544, 2.54, 10.608], [0.025, 7.523, 10.63], [5.005, 2.537, 10.627], [5.034, 5.037, 10.644], [2.514, 5.037, 10.65], [3.801, 3.843, 12.135], [1.232, 6.226, 12.136], [2.516, 1.268, 12.195], [5.035, 1.25, 12.268], [1.343, 2.988, 13.664], [3.675, 7.071, 13.652], [5.024, 5.03, 14.458], [3.744, 2.218, 14.841], [1.271, 0.292, 14.844], [2.508, 5.032, 15.021], [0.988, 3.209, 16.223], [4.031, 6.859, 16.209], [2.512, 1.256, 17.184], [3.757, 4.096, 17.47], [1.25, 5.959, 17.47], [5.032, 1.244, 17.804], [3.497, 6.848, 18.793], [1.518, 3.191, 18.815]]}, "structure_relaxed_in_r2scan": {"lattice_angstrom": [[5.035, 0.0, 0.0], [0.0, 7.553, 0.0], [-1.291, -0.003, 33.549]], "species": ["Ir", "Zr", "Zr", "Ir", "Ir", "Ir", "Ir", "Ir", "Zr", "Zr", "N", "N", "N", "N", "N", "N", "C", "C", "C", "C", "C", "C", "C", "C", "C", "C", "C", "C", "C", "C", "C", "C", "C", "C", "C", "C", "C", "C", "C", "C", "C", "C", "C", "C", "C", "C", "C", "C", "C", "C", "C", "C", "C", "C", "C", "C", "C", "C", "C", "C", "C", "C", "C", "C", "C", "C", "C", "C", "C", "C", "C", "C", "C", "C", "C", "C", "C", "C", "C", "C", "C", "C", "C", "C", "C", "C", "C", "C", "C", "C", "C", "C", "C", "C", "C", "C", "C", "C", "C", "C", "C", "C", "C", "C", "C", "C", "C", "C", "C", "C", "C", "C", "C", "C", "C", "C", "C", "C", "C", "C", "C", "C", "C", "C", "C", "C", "C", "C", "C", "C", "C", "C", "C", "C", "C", "C", "C", "C", "C", "C", "C", "C", "N", "N", "N", "N", "N", "N", "Zr", "Zr", "Ir", "Ir", "Ir", "Ir", "Ir", "Zr", "Zr", "Ir", "Ir", "Ir", "Ir", "Zr", "Zr", "Ir", "Ir", "Ir"], "cartesian_positions_angstrom": [[1.283, 5.028, -13.529], [2.528, 0.254, -13.474], [5.07, 2.257, -13.472], [3.801, 5.042, -12.94], [0.181, 7.065, -12.17], [2.415, 3.006, -12.159], [3.769, 1.229, -10.888], [1.252, 1.283, -10.766], [2.538, 6.2, -10.652], [5.045, 3.864, -10.647], [3.78, 6.277, -8.848], [3.773, 1.25, -8.852], [3.778, 3.798, -8.853], [1.263, 6.269, -8.852], [1.256, 3.806, -8.836], [1.258, 1.265, -8.82], [3.786, 7.543, -8.038], [3.772, 2.522, -8.047], [1.257, 7.535, -8.031], [1.261, 2.539, -8.029], [3.772, 5.037, -8.023], [1.259, 5.041, -8.015], [5.038, 7.545, -7.121], [2.522, 7.541, -7.122], [5.034, 2.528, -7.124], [2.518, 2.529, -7.128], [5.03, 5.035, -7.107], [2.517, 5.035, -7.104], [-0.001, 1.259, -6.243], [2.519, 1.263, -6.248], [5.034, 6.293, -6.228], [2.52, 3.777, -6.228], [5.036, 3.78, -6.228], [2.522, 6.289, -6.226], [3.775, 1.26, -5.349], [1.26, 6.297, -5.334], [1.26, 1.259, -5.349], [1.261, 3.772, -5.336], [3.777, 3.772, -5.334], [3.778, 6.297, -5.332], [1.26, 2.515, -4.451], [1.259, 5.032, -4.451], [1.258, 7.557, -4.45], [3.776, 2.512, -4.449], [3.776, 5.034, -4.45], [3.779, 0.005, -4.451], [2.518, 0.0, -3.561], [2.518, 2.518, -3.561], [2.518, 5.036, -3.561], [0.0, 0.0, -3.561], [0.0, 2.518, -3.561], [0.0, 5.036, -3.561], [2.518, 1.259, -2.67], [2.518, 3.777, -2.67], [2.518, 6.294, -2.67], [0.0, 1.259, -2.67], [0.0, 3.777, -2.67], [5.036, 6.294, -2.67], [3.777, 6.294, -1.78], [3.777, 1.259, -1.78], [3.777, 3.777, -1.78], [1.259, 6.294, -1.78], [1.259, 1.259, -1.78], [1.259, 3.777, -1.78], [3.777, 7.553, -0.89], [3.777, 2.518, -0.89], [3.777, 5.036, -0.89], [1.259, 7.553, -0.89], [1.259, 2.518, -0.89], [1.259, 5.036, -0.89], [0.0, 5.036, 0.0], [0.0, 0.0, 0.0], [0.0, 2.518, 0.0], [2.518, 5.036, 0.0], [2.518, 0.0, 0.0], [2.518, 2.518, 0.0], [0.0, 6.294, 0.89], [0.0, 1.259, 0.89], [0.0, 3.777, 0.89], [2.518, 6.294, 0.89], [2.518, 1.259, 0.89], [2.518, 3.777, 0.89], [1.259, 3.777, 1.78], [1.259, 6.294, 1.78], [1.259, 1.259, 1.78], [3.777, 3.777, 1.78], [3.777, 6.294, 1.78], [3.777, 1.259, 1.78], [1.259, 5.036, 2.67], [1.259, 7.553, 2.67], [1.259, 2.518, 2.67], [3.777, 5.036, 2.67], [3.777, 7.553, 2.67], [3.777, 2.518, 2.67], [2.518, 2.518, 3.561], [2.518, 5.036, 3.561], [2.518, 0.0, 3.561], [5.036, 2.518, 3.561], [5.036, 5.036, 3.561], [5.036, 0.0, 3.561], [2.516, 1.257, 4.451], [5.034, 1.26, 4.45], [-0.004, 6.294, 4.452], [0.0, 3.776, 4.45], [2.517, 6.295, 4.452], [2.518, 3.777, 4.451], [1.256, 1.26, 5.339], [1.256, 6.294, 5.338], [3.775, 1.259, 5.34], [3.774, 6.293, 5.346], [3.778, 3.78, 5.337], [1.259, 3.781, 5.343], [3.774, 5.033, 6.237], [1.258, 2.518, 6.232], [3.774, 2.522, 6.228], [1.258, 5.041, 6.236], [3.774, 0.002, 6.234], [1.257, 7.553, 6.228], [5.034, 5.036, 7.124], [5.031, 2.517, 7.117], [2.518, 2.517, 7.119], [2.516, 5.034, 7.126], [2.513, 7.554, 7.121], [5.036, 7.553, 7.119], [5.031, 1.26, 8.011], [5.027, 6.294, 8.015], [2.515, 3.772, 8.013], [2.514, 6.297, 8.016], [2.512, 1.261, 8.013], [5.036, 3.776, 8.012], [3.772, 6.303, 8.908], [3.775, 3.779, 8.896], [1.251, 6.29, 8.902], [1.251, 1.277, 8.902], [3.775, 1.238, 8.9], [1.258, 3.77, 8.904], [3.784, 2.49, 9.77], [1.252, 0.028, 9.776], [3.777, 5.066, 9.802], [1.26, 5.001, 9.805], [3.778, 7.534, 9.821], [1.259, 2.539, 9.82], [2.491, 7.53, 10.622], [2.549, 2.545, 10.618], [0.02, 7.532, 10.651], [5.014, 2.534, 10.649], [5.035, 5.033, 10.647], [2.518, 5.035, 10.658], [3.819, 3.835, 12.144], [1.219, 6.234, 12.142], [2.518, 1.274, 12.219], [5.037, 1.246, 12.368], [1.376, 3.037, 13.676], [3.639, 7.027, 13.666], [5.032, 5.038, 14.496], [3.75, 2.217, 14.867], [1.272, 0.288, 14.866], [2.517, 5.028, 15.063], [1.014, 3.19, 16.224], [4.008, 6.878, 16.218], [2.508, 1.254, 17.252], [3.766, 4.107, 17.494], [1.25, 5.95, 17.492], [5.025, 1.257, 17.803], [3.527, 6.831, 18.815], [1.497, 3.224, 18.825]]}}], "notes_on_the_results": {"notes": ["the search could add or remove atoms at the chemical potentials given, as if from a reservoir, and the interface energy includes what that gained; had the two crystals been their only source, with pure elements left over, the same cells would give 3.55 J/m², or less if those elements reacted in turn"]}, "run_times": ["structure search with the learned potential PET-MAD, 2 runs (103 to 166 atoms): 925 to 976 s each on 16 vCPUs (AMD EPYC, Intel Xeon).", "r²SCAN relaxation in our DFT code, 2 runs (103 to 166 atoms): 453 s each on 16 vCPUs (AMD EPYC).", "r²SCAN single point in our DFT code, 2 runs (103 to 166 atoms): 210 to 561 s each on 16 vCPUs (AMD EPYC)."]}